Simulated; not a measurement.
{"formula": "UO2(OH)2", "space_group": "Cmce", "property": "lattice thermal conductivity", "of": {"temperature_K": 300}, "method": {"name": "the phonons' Boltzmann equation with three-phonon, four-phonon and isotope scattering, and wave-like tunnelling between branches, on forces from r²SCAN+rVV10", "program": "The DFT code, and phono3py 4.13, with our own scripts for the force constants, the four-phonon rates and the isotopes' scattering", "known_error": "In our test of r²SCAN+rVV10 near 300 K on 14 crystals of layers or chains, and none of molecules, it was typically a factor of 1.4 from the measured value, and mostly too high. None of those was a metal or a magnet, or held hydrogen. Our first tests had four-phonon rates from the quartic constants alone. With this record's method, on r²SCAN's or r²SCAN+rVV10's forces from the DFT code, 68 crystals' conductivities near 300 K lay a median of 12% above their measured values, and missed them by a factor of 1.3 on average. Most of those have no molecular ion."}, "notes": ["The crystal is taken as perfectly ordered, and any mixing of its elements on one kind of site, as in a solid solution, would usually lower the conductivity, and greatly if their masses differ widely.", "The conductivity is a mean over directions, for the perfect lattice as it is at 0 K, whether or not that survives to this temperature.", "The force constants were fitted to the forces in 100 randomly displaced supercells, with Born charges found by perturbation theory with r²SCAN.", "Across weak bonds the value is the least sure: in three layered crystals, other random supercells moved it by 11 to 24%, and the ratio of the best direction to the worst by up to 37%.", "The strongest bonds set the cubic forces' share, which says little of a loosely held atom.", "The carriers' medians are weighted by the heat that each mode carries, and that of the free path needn't be the product of the other two. These medians follow whichever modes still carry the heat, so more scattering can raise them.", "Branches are counted from the lowest at each wavevector.", "The phonons' mesh has 630 wavevectors, and a listed mode's share of the heat is that of all its equivalent wavevectors together. The modes nearest Γ also stand for the longer waves that the mesh misses, so their shares, and those of the lowest frequencies, depend on the mesh.", "Tunnelling between branches is in the conductivity, and is left out of the shares of the heat and of the medians.", "Hydrogen's zero-point motion is large, and its effect on the force constants is left out. In our test, r²SCAN gave LiH 1.5 times its measured conductivity, and NaH 3 times a pressed pellet's.", "An element's sites are numbered in the order in which the structure lists them.", "Wavevectors q are in the reciprocal axes of the conventional cell. After ≡ comes the shortest equivalent one.", "The vibrations are calculated without spin–orbit coupling, which can shift them with such heavy atoms.", "The remaining notes are on the crystal's structure and ground state.", "Where empty 5f levels set the gap, that in r²SCAN+rVV10 can be far narrower than a hybrid functional's, and we haven't tested it against measurement.", "With spin–orbit coupling a gap in r²SCAN+rVV10 is usually too narrow, so it needn't be nearer the real one than the gap without."], "structure": {"cell": {"a": 4.211, "b": 10.221, "c": 6.83}, "sites": [["U", "4a", 0, 0, 0], ["O", "8f", 0, 0.0707, 0.3501], ["O", "8f", 0, 0.1618, 0.9004], ["H", "8f", 0, 0.1665, 0.3548]], "relaxed_in": "r²SCAN+rVV10", "starting_structure": "a calculated one from the Materials Project"}, "values": {"conductivity_W_per_m_K": 7.3, "conductivity_by_axis_W_per_m_K": {"a": 8.7, "b": 5.8, "c": 7.3}, "isotopically_pure_conductivity_W_per_m_K": 7.3, "conductivity_in_100_nm_grains_W_per_m_K": 5.2, "conductivity_by_axis_within_one_100_nm_grain_W_per_m_K": {"a": 6.7, "b": 3.5, "c": 5.3}, "frequency_below_which_heat_is_carried_in_100_nm_grains_cm-1": {"50%": 61, "90%": 230}, "percent_of_heat_by_the_lowest_three_branches_in_100_nm_grains": 64, "lattice_thermal_diffusivity_mm2_per_s": 3.0, "isochoric_heat_capacity_MJ_per_m3_K": 2.44, "heat_carriers": {"median_free_path_nm": 30, "median_speed_km_per_s": 2.6, "median_lifetime_ps": 9.9, "percent_of_heat_capacity_that_carries_half_the_heat": 2.0}, "frequency_below_which_heat_is_carried_cm-1": {"50%": 54, "90%": 185}, "percent_of_heat_by_frequency_cm-1": {"0 to 50": 44, "50 to 100": 39, "100 to 150": 5, "150 to 200": 3, "200 to 250": 3, "250 to 300": 1, "300 to 350": 1, "over 350": 4}, "percent_of_heat_by_branch": {"1": 29, "2": 27, "3": 17, "4": 8, "5": 5, "6": 2, "7 to 42": 12}, "modes_that_carry_the_most_heat": [{"branch": 2, "at": "q = (1/9, 1/5, 1/7)", "equivalent_wavevectors": 8, "frequency_cm-1": 32, "speed_km_per_s": 3.5, "lifetime_ps": 34, "percent_of_heat": 3.2}, {"branch": 2, "at": "q = (1/9, 1/5, 0)", "equivalent_wavevectors": 4, "frequency_cm-1": 30, "speed_km_per_s": 3.7, "lifetime_ps": 37, "percent_of_heat": 2.2}, {"branch": 3, "at": "q = (0, 1/5, 0)", "equivalent_wavevectors": 2, "frequency_cm-1": 29, "speed_km_per_s": 4.3, "lifetime_ps": 55, "percent_of_heat": 2.0}, {"branch": 3, "at": "q = (0, 1/5, 1/7)", "equivalent_wavevectors": 4, "frequency_cm-1": 32, "speed_km_per_s": 3.3, "lifetime_ps": 42, "percent_of_heat": 1.8}, {"branch": 3, "at": "q = (0, 0, 1/7)", "equivalent_wavevectors": 2, "frequency_cm-1": 27, "speed_km_per_s": 3.8, "lifetime_ps": 51, "percent_of_heat": 1.6}, {"branch": 3, "at": "q = (1/9, 1/5, 0)", "equivalent_wavevectors": 4, "frequency_cm-1": 44, "speed_km_per_s": 4.4, "lifetime_ps": 18, "percent_of_heat": 1.6}, {"branch": 2, "at": "q = (0, 1/5, 1/7)", "equivalent_wavevectors": 4, "frequency_cm-1": 26, "speed_km_per_s": 2.7, "lifetime_ps": 54, "percent_of_heat": 1.4}, {"branch": 3, "at": "q = (1/9, 1/5, 1/7)", "equivalent_wavevectors": 8, "frequency_cm-1": 55, "speed_km_per_s": 4.3, "lifetime_ps": 9.9, "percent_of_heat": 1.4}], "heat_capacity_weighted_anharmonic_linewidth_percent_of_frequency": 2.4, "cubic_forces_at_classical_thermal_displacements_percent_of_harmonic": 17, "four_phonon_percent_of_heat_carrying_phonons_scattering": 8, "tunnelling_percent_of_conductivity": 3}, "ground_state": {"method": "r²SCAN+rVV10", "program": "dft", "energy_above_hull_meV_per_atom": 0, "magnetic_order": "none"}, "notes_on_the_results": {"notes": ["The isotopes' scattering is by Tamura's formula, with each atom's density of modes from our own sum over 23,809 wavevectors, in place of phono3py's widths.", "The four-phonon rates are our own sum of the golden rule. Beside the quartic constants, their amplitude has the cubic ones in second order, which cancel much of the quartic term where stiff bonds swing.", "Resonances, which the three-phonon rates already count, are subtracted from the four-phonon ones, and a rate that then falls below zero is set to zero.", "The value along b is rough, since in the relaxation-time approximation it changes by 26% between a coarser mesh of phonons and this one.", "The conductivity would be 9% higher without four-phonon scattering, and 2% lower in the relaxation-time approximation.", "Our own correction for the longest sound waves, which phono3py's mesh samples poorly, gives 9% of the conductivity.", "The grains' walls are taken to scatter every phonon. The conductivity in grains includes 0.23 W/(m K) of tunnelling, which was calculated again with the walls' scattering added to the modes' widths. The values by axis within one grain include tunnelling.", "Tunnelling isn't calculated again for the mean values without four-phonon scattering and with one isotope of each element, but is held at 0.23 W/(m K).", "By the fitted force constants, the lowest optical mode at Γ is 53 cm⁻¹, moving the atoms mostly along b, with 82% of its kinetic energy on U and 17% on O (11% on O2); and the lowest mode of the waves that double the cell, at the zone-boundary point q = (1, 0, 0) ≡ (0, 1, 0), is 21 cm⁻¹, moving the atoms mostly along c, with 81% of its kinetic energy on U and 19% on O (11% on O1). Under 40 cm⁻¹ the fit can be off by tens of cm⁻¹, and can hide a weak instability. A mode can be low because its atoms are heavy, so these shares needn't show which atom is held most loosely.", "A separate calculation of its harmonic spectrum, by frozen waves, found no imaginary mode at its own wavevectors."]}, "run_times": {"this_property": ["Drawing of randomly displaced supercells: 2 s on 4 vCPUs (AMD EPYC).", "r²SCAN+rVV10 single point, 94 runs: from 6 s (42 atoms, 12 k-points) to 18 s (42 atoms, 24 k-points) on 16 vCPUs (AMD EPYC), summing to 15 min.", "r²SCAN+rVV10 single point, 10 runs (42 atoms): from 13 s (2×2×2 k-mesh) to 21 s (9 k-points) on 4 vCPUs (AMD EPYC), summing to 2.8 min.", "r²SCAN DFPT permittivity and Born charges with their ground state (14 atoms, 120 k-points, 480-point k-mesh for the field's response in a reduced basis, 672-point k-mesh for the sum of the electric susceptibility): 2.1 min on 16 vCPUs (AMD EPYC).", "phono3py and our own script, phonon Boltzmann transport with three-phonon scattering and randomly sampled four-phonon processes, after a fit of force constants to given forces (14 atoms, 630 three-phonon q-points): 23 min on 16 vCPUs (AMD EPYC).", "Together these used 11 vCPU-hours."]}}